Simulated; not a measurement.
{"formula": "MnVO4", "space_group": "Pc", "property": "magnetocrystalline anisotropy and orbital moments", "method": {"name": "r²SCAN with spin–orbit coupling, in the projected form, by second variation, without the spins' canting", "program": "dft", "known_error": "Our tests hardly cover such a crystal, and so don't give its error. r²SCAN has no unique form for spins that can tilt. On 60 random magnets with small cells, in the DFT code but with older PAW data and coarser k-meshes, the spin–orbit part in its multicollinear form, which we trust less, differed from the projected form's by a median of 21%, and had the other sign for 6."}, "notes": ["The anisotropy field is 2K/M, the magnetic hardness is √(K/μ₀M²), and the bound on the energy product is for a coercivity as large as that field.", "The remaining notes are on the crystal's structure and ground state.", "In our tests on oxides, the gap in r²SCAN with a U missed measured ones by 0.5 eV on average, and was about as often too wide as too narrow.", "r²SCAN+U can choose the wrong magnetic order, or give one to a crystal that really has none.", "With a U, an order of the d orbitals can distort a crystal far more than it really does."], "caution": "Some of these results are doubtful; see the notes after them.", "structure": {"cell": {"a": 4.818, "b": 4.45, "c": 5.654, "beta": 93.32}, "sites": [["Mn", "2a", 0, 0.243, 0], ["V", "2a", 0.4967, 0.2454, 0.6546], ["O", "2a", 0.1894, 0.0238, 0.7176], ["O", "2a", 0.3381, 0.4908, 0.971], ["O", "2a", 0.6563, 0.0019, 0.9714], ["O", "2a", 0.8077, 0.4576, 0.7517]], "relaxed_in": "r²SCAN+U (U = 1.7 eV on Mn and 1 eV on V)", "starting_structure": "a calculated one from the Alexandria database"}, "values": {"anisotropy_constant_MJ_per_m3": 0.56, "anisotropy_energy_meV_per_magnetic_atom": 0.21, "easy_axis": "[−0.90 0 1]", "hard_axis": "[302]", "direction_is_clear_of_the_known_error": null, "anisotropy_field_T": 1.8, "magnetic_hardness_parameter": 1.08, "bound_on_the_energy_product_kJ_per_m3": 118, "spin_magnetisation_T": 0.77, "orbital_moments_μB": {"spins along [−0.90 0 1]": {"Mn": -0.016, "V": -0.004}, "spins along b": {"Mn": -0.011, "V": -0.004}}}, "ground_state": {"method": "r²SCAN+U", "program": "dft", "energy_above_hull_meV_per_atom": 43, "magnetic_order": "ferromagnetic"}, "notes_on_the_results": {"notes": ["These values may be far off, even in sign, since it is an insulator whose Mn has 4 of one spin's d orbitals, and none of the other's, over 80% full.", "Spin–orbit coupling is added to the collinear state by second variation. In r²SCAN the spin moments within atomic spheres are Mn 3.22, V 0.20 μB. This calculation leaves out the U, so its moments and gap differ from the ground state's. Without spin–orbit coupling, and on a rough k-mesh, the gap is about 0.3 eV.", "The easiest direction comes out as [−0.90 0 1]. Spins along b cost 0.210 meV per magnetic atom more, and along [302], the hardest, 0.430. The barrier between the first two is K = 0.56 MJ/m³. In our tests on insulators semilocal functionals have missed by as much as this K, so which direction is easiest is in some doubt.", "In meV per magnetic atom, the energy along b less that along [−0.90 0 1] is made of +0.214 from spin–orbit coupling in second variation and −0.004 from the dipolar fields between the atoms (without a sample's shape). Half the change in each element's spin–orbit energy is Mn +0.216, V +0.006, O −0.005. That splits what two elements cause together equally between them, and would add up to the first part if second order were exact.", "Orbital moments are means over a site's atoms, projected on orthogonalised (Löwdin) atomic orbitals, in second variation, and positive where parallel to the atom's spin.", "The dipolar part is summed over the spin density of the run without spin–orbit coupling. It leaves out each atom's field on itself, taking an atom to be all the points that lie nearest to it. With touching spheres as the atoms, it would be −0.002 meV per magnetic atom, in place of −0.004.", "In its projected form, r²SCAN sees the spin density only along the direction that is being tested, so a tilt of the spins away from that direction has no exchange field. Symmetry lets the spins cant when they lie along some of these directions. The projected form leaves out the energy of that canting, which can exceed the whole anisotropy, and reverse its sign. Second variation in the multicollinear form, which includes canting but can also give an ion a false anisotropy, above all one of spin ½, would make the whole energy along b less that along [−0.90 0 1] +0.228 meV per magnetic atom, in place of +0.210.", "The finest k-mesh has 512 points, with a smearing of 0.05 eV. The directions are compared by their free energies at that smearing. The PAW data and the cutoff, of 594 eV, are the defaults of the DFT code.", "The anisotropy is for 0 K, and includes the dipolar energy. We haven't tested the orbital moments against measurements. The anisotropy belongs to the distorted crystal, and can be quite different in space group Pnc2, with which the relaxation began.", "The remaining notes are on the crystal's structure and ground state.", "The crystal's relaxation began in space group Pnc2 with 12 atoms in the primitive cell, and didn't keep that symmetry.", "Another structure of this formula, one from the Materials Project in space group Imma, lies 38 meV per atom below the crystal.", "The gap depends on the magnetic order: on the k-points of the final runs in r²SCAN+U, an order with opposed spins at +17.0 meV per Mn has a gap about 0.5 eV wider than the given order's."]}, "run_times": {"this_property": ["r²SCAN single point (24 atoms, 64 k-points, spin-polarised): 37 s on 8 vCPUs (Intel Xeon).", "NumPy and SciPy, dipolar sum over the spin density: 10 s on 8 vCPUs (Intel Xeon).", "r²SCAN single point with force-theorem magnetic anisotropy, continued from the converged state, 3 runs (24 atoms, 64 k-points, spin-polarised): from 2.7 min to 15 min (512-point k-mesh for the non-self-consistent bands) on 8 vCPUs (Intel Xeon), summing to 30 min.", "Together these used 4.0 vCPU-hours."]}}